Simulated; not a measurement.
{"material": "amorphous SiO₂/largely crystalline HfO₂ with an oxide layer of 75% Al and 25% Zr", "family": "dipole layers between amorphous silica and largely crystalline hafnia", "design": {"dopant": "Al", "codopant": "Zr", "share": 25}, "added_cations_1e14_per_cm2": {"Al": 5.44, "Zr": 1.81}, "method": "Learned potentials made this structure. NEP89 quenched the two films, and PET-MAD relaxed them, and then, with every mass set to 25 u, melted the middle of the stack at 5000 K, held it at 3200 K for 4.5 ps, cooled it to 1400 K in 9 ps and then to 100 K, and relaxed it. r²SCAN in our DFT code at 500 eV (PAW, Γ point, dipole correction) then relaxed it for up to 12 steps, towards 0.12 eV/Å. Atoms tagged 0 stayed where the potentials put them, and those tagged 2 moved as one body. The undoped stacks' and crystalline oxides' values were calculated beforehand in our DFT code, with the same PAW files. A threshold shift is the vacuum step of a blank, which is the same stack with a layer of HfO₂, less this stack's.", "check_against_measurements": {"summary": "This method missed its check against measured shifts twice. At first, against the stack with no layer, only three of La, Al, Y, Mg and Sc had the right sign, where four were asked. The blank was brought in after that, and Ti, Ta, Sr and three lanthanides were tried, the last with Y standing in for them in the melt. Differences between layers were then 0.32 V off (root mean square), where 0.25 was allowed and predicting no change gives 0.44. Against the blank, ten of the 11 shifts were too negative, and two of the three measured as positive weren't reproduced. The most negative shift was about twice the largest reported for it, and for the four new elements with negative measured shifts, differences were no better than predicting none. So the check supports a large change's direction, and not its size. Most measured doses are unknown, and two values are inferred from abstracts. The other elements, and the gap, thickness and energy, are unchecked.", "properties": {"threshold shift": {"bar": "missed, with differences between layers 0.32 V off, where 0.25 was allowed and predicting no change gives 0.44, and two of three measured positive shifts not reproduced", "least_change_taken_as_resolved": "0.75 V"}}}, "limits": "There is no silicon channel, gate metal or fixed charge, and the layer was put at the interface by hand. The potentials have no explicit long-range electrostatics. PET-MAD's energies favour large dipoles more than r²SCAN's do, so it probably exaggerates differences between layers. The slab's free faces can set its gap. The melt's height is fixed by an assumed volume for each oxide, which the added thickness mostly repeats.", "zero_of_the_shifts": "The blank only adds HfO₂ to HfO₂, which should shift nothing, yet its vacuum step lies 0.26 ± 0.05 V from that of the stack with no layer, for an unknown cause. So the zero of these shifts is unsure by about that much, and those from the blank were mostly more negative than the measured ones.", "cells": 126, "threshold_shift_V": {"mean": 0.137, "standard_error": 0.077}, "added_thickness_angstrom": {"mean": 2.119, "standard_error": 0.022}, "slab_gap_r2SCAN_plus_HSE06_opening_eV": {"mean": 5.133, "standard_error": 0.038}, "energy_per_cation_from_crystalline_oxide_eV": {"mean": 0.393, "standard_error": 0.032}, "single_cells_shifts_V": [0.47, 0.17, 0.21, -2.12, 0.41, 0.59, -0.61, 0.09, -0.97, -0.22, 1.23, -0.73, 0.32, 0.58, 0.25, 0.33, -0.08, 0.94, 0.88, -0.1, 0.24, -0.1, 1.28, 0.79, 0.1, -0.05, -0.96, -1.52, 1.35, 0.6, 0.03, 1.34, 1.78, 0.06, 0.37, -0.44, -0.14, 1.35, -0.4, 0.37, 0.53, -0.53, 1.1, -0.58, 1.71, 2.05, 1.16, 0.76, -0.96, 0.31, 0.7, -0.73, 0.15, 1.74, 0.5, 0.51, 0.17, -0.26, -0.44, -0.51, -0.59, 1.02, 0.04, -0.26, 0.96, 0.14, -0.39, 0.06, 0.27, -0.43, 1.32, 1.15, 0.25, -0.45, -1.52, -1.68, -1.1, -0.6, -0.02, 0.91, 1.56, 0.13, -0.1, -0.84, -0.82, -0.54, 0.74, -0.35, -1.16, -1.12, 0.68, -0.01, 0.41, -0.01, -0.05, -3.35, -0.22, 0.88, -0.13, -0.71, 1.49, -0.09, 0.12, 1.51, -0.86, -0.09, 0.66, 0.69, 0.71, -0.89, -0.12, 0.35, 0.66, -0.68, 0.92, 0.37, 0.24, 0.19, -0.27, -0.54, 0.76, -0.49, -0.13, 0.01, 2.37, 1.2], "report": "Means over 126 cells, each ± its standard error. Learned potentials melted, quenched and relaxed them, and r²SCAN relaxed their middles further.\nLeft out: 2 because the gap was under 0.2 eV.\nThreshold shift from the blank: +0.14 ± 0.08 V. Single cells scatter by 0.86 V, with quartiles of −0.43, +0.12 and +0.69 V.\nThat is a dipole of +0.05 ± 0.03 D for each added cation, counted positive where the hafnia's side is positive.\nFrom the stack with no layer, the shift would be +0.40 ± 0.08 V. The check against measurements didn't settle which zero is better.\nFormal ionic charges on the same atoms, with no electronic screening, would give −0.07 ± 0.30 V from the blank.\nIn 3 of the cells, HSE06 at fixed atoms moves the shift by −0.02 ± 0.01 V. That isn't included.\nMeasured with Al alone, in other stacks: +40 mV for each 10¹⁴/cm² (Suarez-Segovia et al., IEEE Electron Device Letters), and +0.12 V for 0.56 nm of its oxide (Zheng et al., IEEE Transactions on Electron Devices, 2022).\nNo measured shift was compared for Zr.\nAl: effective coordination number 4.1, with Al–O bonds of 1.79 Å. Of its oxygens, 38% also bind Si and 59% Hf. Its depths have a standard deviation of 1.9 Å.\nZr: effective coordination number 4.8, with Zr–O bonds of 2.06 Å. Of its oxygens, 32% also bind Si and 59% Hf. Its depths have a standard deviation of 1.6 Å.\nAgainst the stack with no layer, Si–O–Si bridges change by −2.0 ± 0.2 a cell, and oxygens on just one Si by +4.2 ± 0.4. Against the blank, whose HfO₂ itself opens about two bridges, they change by +0.0 ± 0.2 and +0.1 ± 0.4.\nThickness added to the stack with no layer: +2.12 ± 0.02 Å. The melt was held 2.11 Å taller, by an assumed 29.1 Å³ for each added cation with its oxygen, so this thickness mostly repeats an input.\nGap of the whole slab: 5.13 ± 0.04 eV, against 5.09 in the blank. It is r²SCAN's mean of 3.94 eV, plus the 1.19 eV that HSE06 adds in 3 of the cells.\nIn r²SCAN the highest filled state lies 95% on O, with 27% in the two unmelted outer layers. In r²SCAN the lowest empty state lies 42% on Hf, 39% on O, 16% on Zr, with 51% in the two unmelted outer layers. A state's shares are as our DFT code divides it among the atoms, and another division would give other shares.\nEnergy to take in a cation from Al₂O₃ (space group 167, relaxed in r²SCAN in VASP) and ZrO₂ (space group 14, relaxed in r²SCAN in VASP): +0.39 ± 0.03 eV. It includes what the fast quench leaves in the glass.\nr²SCAN's root mean square force on the melted atoms was 0.18 eV/Å before it relaxed them. The largest force left in a cell has a median of 0.09 eV/Å, and is at most 0.97.", "run_times": ["melt and quench of 2 cells with the learned potential PET-MAD, 64 runs (165 atoms): 2,112 to 6,407 s each on 4 vCPUs (AMD EPYC, Intel Xeon).", "r²SCAN relaxation in our DFT code, 128 runs (165 atoms): 99 to 1,020 s each on 16 vCPUs (AMD EPYC, Intel Xeon).", "HSE06 single point in our DFT code, 3 runs (165 atoms): 383 to 416 s each on 16 vCPUs (AMD EPYC)."]}